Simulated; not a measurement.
{"material": "CaPtIn", "space_group": "Pnma (62)", "method": "Plane-wave PAW DFT in our DFT code, on a perfect, fully ordered crystal, which may really be disordered, or stable only at another pressure or temperature. The main method, r²SCAN, relaxed it at 0 K within its space group, and searched its primitive cell for a lower electronic or magnetic state. Its Fermi surface is in r²SCAN, PBEsol, LAK (the meta-GGA of Lebeda, Aschebrock and Kümmel), HSE06 and r²SCAN with spin–orbit coupling, all from that structure and any moments, with no further search. Spin–orbit coupling is left out unless it's named. The interpolated bands were cut into sheets at a row of energies, for a thermal mean at 295 K, and Chambers's formula was summed over the electrons' semiclassical orbits on them, without magnetic breakdown. Except in any section on phonons, the scattering isn't calculated. Every state is assumed to have either the same mean free path λ or the same relaxation time, whose size then cancels from the weak-field Hall coefficient. In r²SCAN, PBEsol, LAK, HSE06 and r²SCAN with spin–orbit coupling the sheets are the program's coarser ones, since the run with the usual ones failed. The Hall tensors for assumed scattering in r²SCAN, PBEsol, LAK, HSE06 and r²SCAN with spin–orbit coupling, at 295 K, and any bands' parts of them, come instead from further runs, in which our own code summed the weak-field limit of Chambers's formula over the sheets' triangles, with no orbits. Those sheets were cut at the usual accuracy, though in PBEsol, LAK, HSE06 and r²SCAN with spin–orbit coupling without the program's optional refinement.", "definitions": "The Hall tensor R is that of E = (R B) × J, and is negative for electrons. Its mean is a third of its trace. The Hall density is 1/|eR|, from that mean, and counts the carriers only for a single round pocket. ρλ is the resistivity times an equal path, and its mean is that of the mean conductivity. The Hall mobility is the size of the mean R over the mean resistivity, so in an anisotropic metal it mixes directions. It's left out where the anisotropy is extreme, or puts it above the mobility for every choice of axes. The ballistic conductance is per area of the named plane. x lies along a, y in the plane of a and b, and z at right angles to both.", "tests": "Our tests, as shares of a Hall tensor's largest component (or of 0.5e-10 m³/C, if that is more), for assumed scattering: in the main method, finer meshes and sheets moved about 4,000 metals' tensors at 0 K by a median 0.3%, about one in 100 by over 10%, and the worst by 56%. Our own sum over the triangles stands in for the orbits where the usual sheets failed, where ρλ differs over tenfold between directions, or where the tensors at 0 and 295 K lie very far apart. In PBEsol, VASP with BoltzTraP2 repeated 131 cells of up to 8 atoms within a median 2.5% for equal paths and 5% for equal times, though a tenth were over about 20% off, and the worst 73%. The finer settings moved the mean transverse magnetoresistance at 100 T nm by a median 0.3% of itself and up to 20%, where it's over 0.001%. HSE06's k-mesh is twice as coarse as the others', and neither it nor the phonons' meshes were tested.", "lab_check": "Our Hall coefficients missed their lab check, which was fixed beforehand for equal paths. In 15 nonmagnetic compounds at room temperature, two of them silicides and none an aluminide, the main method's differed from the measured ones by a median 59%, with one sign wrong, and 5 of 14 elements' signs were wrong too. For equal times the compounds' differed by 57%, with no sign wrong. With the phonons' own scattering they differed by 39%, with no sign wrong, in the 14 that gave a value. Most of the measurements are of films or were read off figures, and three doubtful ones were left out. Other studies of three of our worst misses, which we looked for only afterwards, differ from those used by up to tenfold and lie nearer to ours, so these figures may overstate our errors up to twofold.", "series": ["Crystals in Pnma with 4 Ca, 4 In and 4 X in the primitive cell: Hall coefficients", "Crystals in Pnma with 4 Ca, 4 Pt and 4 X in the primitive cell: Hall coefficients"], "doubts": ["Some of these results are doubtful; see the notes after them."], "with_the_phonons'_scattering": "Its phonons weren't calculated, so its stability is unchecked too.", "Hall_coefficient_at_295_K_for_assumed_scattering_1e-10_m3_C": {"r²SCAN": {"equal_mean_free_paths": {"field along a": 3.23, "field along b": -3.0, "field along c": 2.55, "mean": 0.927}, "equal_relaxation_times": {"field along a": 5.13, "field along b": 0.01, "field along c": 2.1, "mean": 2.42}}, "PBEsol": {"equal_mean_free_paths": {"field along a": 3.28, "field along b": -2.85, "field along c": 2.29, "mean": 0.908}, "equal_relaxation_times": {"field along a": 5.19, "field along b": 0.328, "field along c": 2.08, "mean": 2.53}}, "LAK": {"equal_mean_free_paths": {"field along a": 2.92, "field along b": -3.03, "field along c": 2.51, "mean": 0.802}, "equal_relaxation_times": {"field along a": 5.04, "field along b": 0.371, "field along c": 2.25, "mean": 2.55}}, "HSE06": {"equal_mean_free_paths": {"field along a": 3.33, "field along b": -2.24, "field along c": 2.53, "mean": 1.21}, "equal_relaxation_times": {"field along a": 5.05, "field along b": 0.432, "field along c": 2.12, "mean": 2.53}}, "r²SCAN with spin–orbit coupling": {"equal_mean_free_paths": {"field along a": 4.65, "field along b": -4.06, "field along c": 3.4, "mean": 1.33}, "equal_relaxation_times": {"field along a": 5.98, "field along b": -0.378, "field along c": 3.44, "mean": 3.01}}}, "its_mean_for_equal_paths": {"sign": "All 5 methods with a value have it positive, though they share that assumption.", "range_across_methods_1e-10_m3_C": 0.528, "as_percent_of_their_mean_size": 51.0}, "from_that_mean": {"r²SCAN": {"sign": "as of holes", "Hall_density_1e22_per_cm3": 6.74, "Hall_density_per_atom": 1.51, "Hall_mobility_for_each_nm_of_path_cm2_V_s": 0.552}, "PBEsol": {"sign": "as of holes", "Hall_density_1e22_per_cm3": 6.88, "Hall_density_per_atom": 1.54, "Hall_mobility_for_each_nm_of_path_cm2_V_s": 0.547}, "LAK": {"sign": "as of holes", "Hall_density_1e22_per_cm3": 7.78, "Hall_density_per_atom": 1.74, "Hall_mobility_for_each_nm_of_path_cm2_V_s": 0.474}, "HSE06": {"sign": "as of holes", "Hall_density_1e22_per_cm3": 5.18, "Hall_density_per_atom": 1.16, "Hall_mobility_for_each_nm_of_path_cm2_V_s": 0.729}, "r²SCAN with spin–orbit coupling": {"sign": "as of holes", "Hall_density_1e22_per_cm3": 4.69, "Hall_density_per_atom": 1.05, "Hall_mobility_for_each_nm_of_path_cm2_V_s": 0.718}}, "by_band_in_r²SCAN_for_equal_paths": {"about": "The bands near the Fermi level, upwards in energy, but for those with next to no part. Two that a screw axis sticks together on a face of the zone count as one.", "bands": [{"percent_of_the_conductivity": 10.6, "part_of_the_mean_Hall_coefficient_1e-10_m3_C": 1.6}, {"percent_of_the_conductivity": 48.3, "part_of_the_mean_Hall_coefficient_1e-10_m3_C": 0.265}, {"percent_of_the_conductivity": 40.3, "part_of_the_mean_Hall_coefficient_1e-10_m3_C": -0.595}, {"percent_of_the_conductivity": 0.8, "part_of_the_mean_Hall_coefficient_1e-10_m3_C": -0.345}]}, "magnetoresistance": {"about": "The rise of the resistivity in a field, in % and to no finer than 0.001, for equal paths. It depends only on the field times the path. A mean is over fields and currents along x, y and z. These values have no lab check.", "transverse_mean": {"r²SCAN": {"100 T nm": 3.1, "1000 T nm": 59.0}, "PBEsol": {"100 T nm": 3.0, "1000 T nm": 59.0}, "LAK": {"100 T nm": 3.1, "1000 T nm": 59.0}, "HSE06": {"100 T nm": 3.2, "1000 T nm": 61.0}, "r²SCAN with spin–orbit coupling": {"100 T nm": 2.6, "1000 T nm": 60.0}}, "longitudinal_mean": {"r²SCAN": {"100 T nm": 1.5, "1000 T nm": 24.0}, "PBEsol": {"100 T nm": 1.5, "1000 T nm": 24.0}, "LAK": {"100 T nm": 1.5, "1000 T nm": 24.0}, "HSE06": {"100 T nm": 1.6, "1000 T nm": 25.0}, "r²SCAN with spin–orbit coupling": {"100 T nm": 0.93, "1000 T nm": 18.0}}, "in_r²SCAN_at_100_T_nm": {"field along x": {"current along x": 1.6, "current along y": 1.0, "current along z": 5.4}, "field along y": {"current along x": 2.4, "current along y": 0.58, "current along z": 2.9}, "field along z": {"current along x": 4.3, "current along y": 2.5, "current along z": 2.4}}}, "Fermi_surface": {"r²SCAN": {"rho_lambda_1e-16_ohm_m2": {"along a": 19.3, "along b": 11.7, "along c": 23.9, "mean": 16.8}, "mean_speed_1e5_m_s": 6.59, "ballistic_conductance_1e15_S_m2": {"(001)": 0.355, "(100)": 0.391, "(010)": 0.541, "(110)": 0.53, "(101)": 0.383, "(011)": 0.514, "(111)": 0.508}}, "PBEsol": {"rho_lambda_1e-16_ohm_m2": {"along a": 18.9, "along b": 11.7, "along c": 23.7, "mean": 16.6}, "mean_speed_1e5_m_s": 6.26, "ballistic_conductance_1e15_S_m2": {"(001)": 0.359, "(100)": 0.4, "(010)": 0.544, "(110)": 0.535, "(101)": 0.389, "(011)": 0.517, "(111)": 0.512}}, "LAK": {"rho_lambda_1e-16_ohm_m2": {"along a": 19.9, "along b": 11.6, "along c": 24.4, "mean": 16.9}, "mean_speed_1e5_m_s": 6.7, "ballistic_conductance_1e15_S_m2": {"(001)": 0.349, "(100)": 0.383, "(010)": 0.544, "(110)": 0.53, "(101)": 0.376, "(011)": 0.515, "(111)": 0.506}}, "HSE06": {"rho_lambda_1e-16_ohm_m2": {"along a": 18.7, "along b": 11.7, "along c": 23.4, "mean": 16.6}, "mean_speed_1e5_m_s": 7.7, "ballistic_conductance_1e15_S_m2": {"(001)": 0.36, "(100)": 0.402, "(010)": 0.542, "(110)": 0.535, "(101)": 0.393, "(011)": 0.517, "(111)": 0.513}}, "r²SCAN with spin–orbit coupling": {"rho_lambda_1e-16_ohm_m2": {"along a": 22.1, "along b": 12.0, "along c": 29.9, "mean": 18.5}, "mean_speed_1e5_m_s": 5.88, "ballistic_conductance_1e15_S_m2": {"(001)": 0.29, "(100)": 0.342, "(010)": 0.519, "(110)": 0.494, "(101)": 0.338, "(011)": 0.487, "(111)": 0.471}}}, "at_0_K": {"Hall_coefficient_1e-10_m3_C": {"r²SCAN": {"equal_mean_free_paths": {"field along a": 3.82, "field along b": -2.87, "field along c": 3.05, "mean": 1.33}, "equal_relaxation_times": {"field along a": 5.37, "field along b": 0.074, "field along c": 2.25, "mean": 2.56}}}, "largest_change_of_a_component_with_finer_meshes_and_sheets_in_r²SCAN": {"equal_mean_free_paths": {"1e-10_m3_C": 0.009, "percent_of_the_largest_component": 0.2}, "equal_relaxation_times": {"1e-10_m3_C": 0.017, "percent_of_the_largest_component": 0.3}}}, "copper_calculated_likewise": {"Hall_coefficient_at_295_K_1e-10_m3_C": {"with_the_phonons'_scattering": {"r²SCAN": -0.399, "PBEsol": -0.389, "RPBE": -0.477}, "equal_mean_free_paths": {"r²SCAN": -0.357, "PBEsol": -0.358, "LAK": -0.35, "HSE06": -0.375}, "equal_relaxation_times": {"r²SCAN": -0.452, "PBEsol": -0.453, "LAK": -0.444, "HSE06": -0.472}}, "transverse_magnetoresistance_at_100_T_nm_percent": {"r²SCAN": 0.027, "PBEsol": 0.027, "LAK": 0.027, "HSE06": 0.028}}, "structure_in_r²SCAN": {"conventional_cell": {"lengths_A": [7.2868, 4.4003, 8.379], "angles_deg": [90.0, 90.0, 90.0]}, "primitive_vectors_A": [[7.2868, 0.0, 0.0], [0.0, 4.4003, 0.0], [0.0, 0.0, 8.379]], "fractional_sites": [["Ca", 0.0305, 0.25, 0.1774], ["Ca", 0.4695, 0.75, 0.6774], ["Ca", 0.9695, 0.75, 0.8226], ["Ca", 0.5305, 0.25, 0.3226], ["Pt", 0.2688, 0.25, 0.8771], ["Pt", 0.2312, 0.75, 0.3771], ["Pt", 0.7312, 0.75, 0.1229], ["Pt", 0.7688, 0.25, 0.6229], ["In", 0.1487, 0.25, 0.5651], ["In", 0.3513, 0.75, 0.0651], ["In", 0.8513, 0.75, 0.4349], ["In", 0.6487, 0.25, 0.9349]]}, "notes_on_the_results": {"doubts": ["In HSE06 the program warned of a possible lower state, with a gap or unpaired spins, though true metals can get that warning too. None was searched for.", "In r²SCAN its ρλ differs 2-fold between directions, so a polycrystal's Hall coefficient can lie far from this mean."]}, "run_times": ["r²SCAN relaxation of the crystal, with a search for lower electronic states, in our DFT code (12 atoms): 292 s on 32 vCPUs (AMD EPYC).", "r²SCAN Fermi sheets at 295 K, with their orbits in a magnetic field, in our DFT code, in which at least one calculation stopped for want of memory: 169 s on 16 vCPUs (Intel Xeon).", "r²SCAN Fermi sheets at 295 K, with their orbits in a magnetic field, in our DFT code (12 atoms): 86 s on 16 vCPUs (Intel Xeon).", "r²SCAN Fermi sheets at 0 K, with their orbits in a magnetic field, in our DFT code, 2 runs (12 atoms): 48 to 115 s each on 16 vCPUs (AMD EPYC).", "PBEsol Fermi sheets at 295 K, with their orbits in a magnetic field, in our DFT code, in which at least one calculation stopped for want of memory: 76 s on 16 vCPUs (AMD EPYC).", "PBEsol Fermi sheets at 295 K, with their orbits in a magnetic field, in our DFT code (12 atoms): 153 s on 16 vCPUs (Intel Xeon).", "LAK Fermi sheets at 295 K, with their orbits in a magnetic field, in our DFT code, in which at least one calculation stopped for want of memory: 78 s on 16 vCPUs (AMD EPYC).", "LAK Fermi sheets at 295 K, with their orbits in a magnetic field, in our DFT code (12 atoms): 82 s on 16 vCPUs (Intel Xeon).", "HSE06 Fermi sheets at 295 K, with their orbits in a magnetic field, in our DFT code, in which at least one calculation stopped for want of memory: 168 s on 16 vCPUs (Intel Xeon).", "HSE06 Fermi sheets at 295 K, with their orbits in a magnetic field, in our DFT code (12 atoms): 90 s on 16 vCPUs (AMD EPYC).", "r²SCAN with spin–orbit coupling Fermi sheets at 295 K, with their orbits in a magnetic field, in our DFT code, in which at least one calculation stopped for want of memory: 607 s on 16 vCPUs (Intel Xeon).", "r²SCAN with spin–orbit coupling Fermi sheets at 295 K, with their orbits in a magnetic field, in our DFT code (12 atoms): 119 s on 16 vCPUs (AMD EPYC).", "r²SCAN Fermi sheets at 295 K, for the sum over their triangles, in our DFT code (12 atoms): 448 s on 16 vCPUs (AMD EPYC).", "PBEsol Fermi sheets at 295 K, for the sum over their triangles, in our DFT code (12 atoms): 36 s on 16 vCPUs (AMD EPYC).", "LAK Fermi sheets at 295 K, for the sum over their triangles, in our DFT code (12 atoms): 122 s on 16 vCPUs (Intel Xeon).", "HSE06 Fermi sheets at 295 K, for the sum over their triangles, in our DFT code (12 atoms): 297 s on 16 vCPUs (Intel Xeon).", "r²SCAN with spin–orbit coupling Fermi sheets at 295 K, for the sum over their triangles, in our DFT code (12 atoms): 299 s on 16 vCPUs (AMD EPYC)."]}